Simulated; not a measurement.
{"formula": "MgNi2WO6", "space_group": "R3", "property": "magnetic ground state among collinear orders", "method": {"name": "r²SCAN+U (U = 2.4 eV on Ni and 3 eV on W)", "program": "dft", "known_error": "On oxides and halides with a U in our tests, it told rightly whether a magnet has a net moment or is an antiferromagnet in 158 of 184, missed measured ordered moments by 0.3 μB on average, and gave an order to 10 of 11 that really have none. Its competing phases and elements may have used any of our builds. Put on one zero, their energies agreed within 0.13 meV per atom in nine of ten, but about one magnetic run in fifty ended in another state."}, "notes": ["The moments are spins alone, and a site's is that within a sphere whose radius is about 0.4 of its atom's shortest bond.", "A label such as Ni1 counts that element's sites, in the structure's order.", "The values with spin–orbit coupling rest on a further run, with no atom moved and the spins started along c. All the others leave it out.", "In our tests on oxides of divalent Mn or Ni, the gap in r²SCAN with a U was mostly too narrow, by up to 1.8 eV."], "caution": "Some of these results are doubtful; see the notes after them.", "values": {"magnetic_order": "antiferromagnetic", "kind_of_order_is_decided_in_this_method": true, "net_moment_μB_per_formula_unit": 0.0, "site_moments_μB": {"Ni1": [1.67, -1.67], "Ni2": [1.67, -1.67], "O1": [0.05, -0.05]}, "with_spin_orbit": {"sizes_of_spin_moments_μB": {"Ni": 1.67}}, "without_it_on_the_same_k_points": {"sizes_of_spin_moments_μB": {"Ni": 1.67}}, "list_of_orders": [{"order": "the ground state's order (spins opposed in all of the Ni1–Ni2 pairs at 3.72 Å and none at 3.77 Å)", "energy_meV_per_magnetic_atom": -9.9}, {"order": "spins opposed in all of the Ni1–Ni2 pairs at 3.72 Å and all at 3.77 Å", "energy_meV_per_magnetic_atom": -9.4}, {"order": "spins opposed in 2/3 of the Ni1–Ni2 pairs at 3.72 Å and 2/3 at 3.77 Å", "energy_meV_per_magnetic_atom": -7.5}, {"order": "spins opposed in 2/3 of the Ni1–Ni2 pairs at 3.72 Å and 1/3 at 3.77 Å", "energy_meV_per_magnetic_atom": -6.3}, {"order": "parallel spins", "energy_meV_per_magnetic_atom": 0}]}, "structure": {"cell": {"a": 5.095, "c": 13.888}, "sites": [["Mg", "3a", 0, 0, 0], ["Ni", "3a", 0, 0, 0.2076], ["Ni", "3a", 0, 0, 0.7053], ["W", "3a", 0, 0, 0.506], ["O", "9b", 0, 0.3605, 0.7735], ["O", "9b", 0.0053, 0.7096, 0.6011]], "relaxed_in": "r²SCAN+U (U = 2.4 eV on Ni and 3 eV on W)", "starting_structure": "a calculated one from the Alexandria database"}, "ground_state": {"method": "r²SCAN+U", "program": "dft", "energy_above_hull_meV_per_atom": 63}, "notes_on_the_results": {"notes": ["By their coarse meshes of k-points, the list's energies can be several meV off.", "Spins are opposed in all of the Ni1–Ni2 pairs at 3.72 Å and in none at 3.76 Å. The spins form (001) layers 2.3 Å apart, two up and two down.", "This is the lowest state found from nine collinear starts. The list's distances and energies, per Ni, are from rougher runs with fewer k-points, on the structure relaxed from parallel spins. With the two compared states relaxed and with the full k-points, this state lies 10.7 meV per Ni below parallel spins. The list leaves out further states, from −4.7 up."]}}